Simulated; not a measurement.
{"formula": "LaS2", "space_group": "Pnma", "property": "point defect", "of": {"defect": "Se on S's site", "site": ["S", "4c", 0.0995, 0.25, 0.6591]}, "method": {"name": "r²SCAN supercell at one k-point, searched from several starting structures in PBEsol, corrected for its size, and set against HSE06's band edges", "program": "VASP 6.6.1, with our DFT code for the band edges and the permittivity, and pydefect 0.10.1 for the correction"}, "caution": "Some of these results are doubtful; see the notes after them.", "values": {"host_band_gap_eV": 1.3, "stable_charges": [0], "transition_levels": [], "formation_energy_with_fermi_level_at_valence_band_top_eV": {"+2": 0.8, "+1": 0.38, "0": 0.06}, "formation_energy_with_fermi_level_in_mid_gap_eV": 0.06, "growth_for_these_energies": {"favours_the_defect": "most", "chemical_potentials_from_elements_at_0_K_eV": {"Se": -0.15, "S": -0.3}, "in_equilibrium_with": ["solid LaSeS from the Materials Project"]}}, "structure": {"cell": {"a": 8.185, "b": 16.42, "c": 4.165}, "sites": [["La", "8d", 0.1301, 0.1116, 0.2161], ["S", "4c", 0.0995, 0.25, 0.6591], ["S", "4c", 0.3939, 0.25, 0.1432], ["S", "8d", 0.1255, 0.5672, 0.2378]], "relaxed_in": "r²SCAN", "starting_structure": "a calculated one from the Materials Project"}, "ground_state": {"method": "r²SCAN", "program": "our DFT code", "energy_above_hull_meV_per_atom": 0, "magnetic_order": "none"}, "notes_on_the_results": {"notes": ["Charges from +2 to −2 were calculated, in a supercell of 96 atoms whose images lie 11.7 Å apart. There, at one mean-value k-point, away from Γ, VASP relaxed 16 defect structures with PBEsol, and then, with r²SCAN, the best at each charge that the defect held. A relaxation stops, often at its first step in the second functional, once it is predicted to gain under 4 meV more in the first or 8 meV in the second, and that gain is counted. One that runs out of steps may have up to 50 meV left. The size correction (after Kumagai and Oba) uses a static permittivity of 16.3 to 19.6 by axis. Of three sites it is on the one that is lowest at a charge of 0, by 0.01 and 0.15 eV in PBEsol. Its other charges were started only there, and on another site its levels may differ.", "Aligned by the mean electrostatic potential, HSE06's valence-band top lies 0.34 eV below r²SCAN's, and its conduction-band bottom 0.03 eV above r²SCAN's, whose gap is 0.93 eV with the supercell's settings. Unless it is said below, a deep level stays put while those edges move, so its depth changes by that edge's shift.", "The defect is neutral at every Fermi level, with no level in the gap. No positive state was found to be stable in the gap (though the crossing (+1/0) lies only 0.32 eV inside the valence band).", "At a charge of 0, it has 1 S at 2.30 Å, where S had 1 S at 2.10 Å.", "Much of the conduction-band bottom lies on La, whose 4f levels r²SCAN misplaces, so the defect's levels are less sure than usual.", "At a charge of +2 and +1, where it isn't stable, the last carriers may be the band's own, which only so small a cell holds near the defect. An electron that might trap itself beside it wasn't sought. Only the nearest neighbours are listed, so longer bonds may be left out.", "The remaining notes are on the crystal's structure and ground state.", "The crystal's relaxation began in space group Pna2_1 with 24 atoms in the primitive cell, and ended within 0.03 Å of the higher symmetry of space group Pnma.", "At its size, the gap in r²SCAN is typically 20 to 40% too narrow, by our tests, and can be under half the real one."], "on_the_method": {"known_error": "This sort of defect wasn't checked systematically, but donors' levels deeper than 0.1 eV were 0.4 eV from measured ones on average, and anion vacancies' 0.6 eV; formation energies were 0.5 eV off for Schottky and Frenkel pairs, nearly all in halides, and a like calculation of neutral oxygen vacancies was 0.8 eV off."}}, "run_times": {"this_property": ["Our DFT code, r²SCAN single point (24 atoms, 16 k-points): 20 s on 4 vCPUs (AMD EPYC).", "Our DFT code, HSE06 single point with band energies (24 atoms, 30 k-points, bands at 1 k-point): 3.4 min on 32 vCPUs (AMD EPYC).", "Our DFT code, r²SCAN single point with band energies (24 atoms, 32 k-points, bands at 4 k-points): 36 s on 4 vCPUs (AMD EPYC).", "Our DFT code, r²SCAN DFPT Γ-point phonons, permittivity and Born charges with their ground state (24 atoms, 40 k-points, further k-points of its own for the field's response): 2.6 min on 16 vCPUs (AMD EPYC).", "pydefect, finite-size charge corrections, 28 runs: 2 to 9 s each on 4 vCPUs, summing to 1.9 min.", "Its runs, timed or not, include those on the perfect crystal, and any on an element, but not those behind its hull of competing phases."]}}